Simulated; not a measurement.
{"formula": "NaLi2BP2O8", "space_group": "P-1", "property": "elastic stiffness", "method": {"name": "r²SCAN, from the stresses under strains of about 1% with the atoms relaxed, at 0 K", "program": "dft", "known_error": "In our tests of r²SCAN on semiconductors and insulators without moments, the bulk modulus was typically 6% from the measured one (167 crystals), and the shear modulus 4%, mostly too high (57)."}, "notes": ["The constants are the independent ones, in Voigt's notation, with x along a and y in the plane of a and b.", "The first three moduli are a polycrystal's, as Hill's means of Reuss's and Voigt's bounds, and they give the sound speeds and the Debye temperature. The hydrostatic bulk modulus is a single crystal's, in the limit of zero pressure. The minimum conductivity is Cahill's estimate of what vibrations alone would carry in the same solid fully disordered, at high temperature, and isn't the crystal's.", "An elastically stable crystal can still have unstable vibrations.", "The remaining notes are on the crystal's structure and ground state.", "The gap in r²SCAN is typically 20 to 30% too narrow, by our tests."], "values": {"bulk_modulus_GPa": 67.3, "shear_modulus_GPa": 38.9, "young_modulus_GPa": 97.8, "poisson_ratio": 0.26, "elastically_stable": true, "elastic_constants_GPa": {"C11": 124, "C12": 45.6, "C13": 46.7, "C22": 109, "C23": 36.8, "C33": 141, "C44": 43.8, "C55": 37.5, "C66": 47.0, "C14": -9.7, "C15": -2.4, "C16": 0.4, "C24": -1.3, "C25": 4.0, "C26": -5.5, "C34": -16.9, "C35": -31.0, "C36": -8.7, "C45": -2.4, "C46": -3.2, "C56": 0.6}, "density_g_per_cm3": 2.69, "hydrostatic_bulk_modulus_GPa": 64.4, "bulk_modulus_bounds_GPa": [64.4, 70.3], "shear_modulus_bounds_GPa": [35.7, 42.0], "universal_anisotropy_index": 0.97, "bulk_over_shear_modulus": 1.73, "young_moduli_along_x_y_z_GPa": [96.0, 84.7, 86.2], "linear_compressibilities_along_x_y_z_per_TPa": [4.25, 5.39, 5.88], "longitudinal_sound_speed_km_per_s": 6.66, "transverse_sound_speed_km_per_s": 3.8, "mean_sound_speed_km_per_s": 4.22, "debye_temperature_K": 575, "minimum_lattice_thermal_conductivity_W_per_m_K": 1.7}, "measured": ["Measured: density 2.684 g/cm³ (triclinic, single crystal, from X-ray cell)."], "structure": {"cell": {"a": 5.422, "b": 7.381, "c": 7.983, "alpha": 76.73, "beta": 70.82, "gamma": 87.43}, "sites": [["Na", "2i", 0.2458, 0.1185, 0.2435], ["Li", "2i", 0.1905, 0.4984, 0.3575], ["Li", "2i", 0.3563, 0.4683, 0.9038], ["B", "2i", 0.2489, 0.0469, 0.7339], ["P", "2i", 0.1224, 0.7731, 0.0465], ["P", "2i", 0.3543, 0.7502, 0.5542], ["O", "2i", 0.0034, 0.8622, 0.2163], ["O", "2i", 0.0867, 0.2865, 0.0161], ["O", "2i", 0.1437, 0.6243, 0.555], ["O", "2i", 0.2243, 0.9348, 0.6074], ["O", "2i", 0.3001, 0.6213, 0.0961], ["O", "2i", 0.3032, 0.9322, 0.8935], ["O", "2i", 0.4672, 0.1827, 0.649], ["O", "2i", 0.487, 0.3347, 0.3243]], "relaxed_in": "r²SCAN", "starting_structure": "a measured one from the Crystallography Open Database"}, "ground_state": {"method": "r²SCAN", "program": "dft", "energy_above_hull_meV_per_atom": 0, "magnetic_order": "none"}, "run_times": {"this_property": ["r²SCAN relaxation in a fixed cell for the elastic constants, 13 runs (28 atoms, 72 k-points): from 17 s (2 steps) to 33 s (7 steps) on 16 vCPUs (AMD EPYC), summing to 5.9 min."]}}